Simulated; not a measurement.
{"formula": "C17H10F5FeNO", "space_group": "P2_1", "property": "band gap", "method": {"name": "HSE06, without phonons or spin–orbit coupling, but for the values that name the coupling", "program": "dft", "known_error": ""}, "notes": ["If this gap lies between the filled and the empty d levels of Fe, HSE06 may overstate it, since in pyrite it sets such levels over 1 eV farther apart than GW does (Zhang and Jiang, 2021, Front. Chem. 9, 747972).", "Coordinates of k are in the reciprocal axes of the conventional cell."], "caution": "The crystal's structure or ground state is in some doubt; see the notes after the results.", "values": {"band_gap_eV": 3.24, "gap_type": "indirect, but nearly direct", "valence_top_at": "zone-boundary point k = (0, 0.5, 0.5)", "conduction_bottom_at": "Γ", "least_direct_gap_eV": 3.26, "least_direct_gap_at": "zone-boundary point k = (0, 0, 0.5)", "band_gap_with_spin_orbit_eV": 3.22}, "structure": {"cell": {"a": 5.988, "b": 9.833, "c": 11.564, "beta": 93.67}, "sites": [["N", "2a", 0.1455, 0.0011, 0.253], ["H", "2a", 0.0549, 0.0549, 0.6515], ["H", "2a", -0.0479, 0.3757, 0.1725], ["H", "2a", 0.1124, 0.586, 0.9086], ["H", "2a", 0.1301, 0.4079, 0.7649], ["H", "2a", 0.2625, 0.1209, 0.9773], ["H", "2a", 0.3468, 0.6786, 0.3703], ["H", "2a", 0.3938, 0.0736, 0.7893], ["H", "2a", 0.4261, 0.7602, -0.0029], ["H", "2a", 0.3573, 0.3873, 0.0864], ["H", "2a", 0.4454, 0.9424, 0.1807], ["Fe", "2a", 0.1565, 0.6287, 0.1472], ["C", "2a", 0.0693, 0.2861, 0.8832], ["C", "2a", 0.1096, 0.1789, 0.9643], ["C", "2a", 0.0905, 0.6596, 0.976], ["C", "2a", 0.0865, 0.534, 0.298], ["C", "2a", 0.1023, 0.1485, 0.4127], ["C", "2a", 0.09, 0.4388, 0.2051], ["C", "2a", 0.158, 0.8317, 0.1102], ["C", "2a", 0.1671, 0.2531, 0.4876], ["C", "2a", 0.2342, 0.1031, 0.3243], ["C", "2a", 0.2566, 0.7513, 0.0226], ["C", "2a", 0.2655, 0.931, 0.1848], ["C", "2a", 0.3, 0.5982, 0.31], ["C", "2a", 0.3062, 0.4443, 0.1599], ["C", "2a", 0.3719, 0.3164, 0.4775], ["C", "2a", 0.4366, 0.5433, 0.2246], ["C", "2a", 0.437, 0.1728, 0.3151], ["C", "2a", 0.4945, 0.7764, 0.6099], ["O", "2a", 0.2165, 0.34, 0.8125], ["F", "2a", 0.0947, 0.5891, 0.5741], ["F", "2a", 0.0329, 0.2939, 0.5683], ["F", "2a", 0.3008, 0.8398, 0.6224], ["F", "2a", 0.429, 0.6439, 0.7701], ["F", "2a", 0.44, 0.415, 0.5502]], "relaxed_in": "r²SCAN+rVV10", "starting_structure": "a measured one from the Crystallography Open Database"}, "ground_state": {"method": "r²SCAN+rVV10", "program": "dft", "energy_above_hull_meV_per_atom": 418, "band_gap_eV": 1.92, "magnetic_order": "none"}, "notes_on_the_results": {"notes": ["The gap with spin–orbit coupling is HSE06's, less the 0.02 eV that the coupling takes from the gap in r²SCAN on this structure.", "The remaining notes are on the crystal's structure and ground state.", "The crystal's relaxation moved far from the starting structure.", "Its volume ends 8% smaller than in the measured structure from which it began. The calculation leaves out thermal and zero-point expansion."]}, "run_times": {"this_property": ["HSE06 single point with band energies (70 atoms, 16 k-points, bands at 4 k-points): 82 s on 32 vCPUs (Intel Xeon).", "r²SCAN single point, 2 runs (70 atoms): 8 s (16 k-points) and 20 s (60 k-points) on 16 vCPUs (AMD EPYC).", "r²SCAN single point with band energies, 2 runs (70 atoms, 16 k-points): 21 s (bands at 31 k-points) and 52 s (bands at 69 k-points) on 16 vCPUs.", "r²SCAN+SOC single point with band energies (70 atoms, 16 k-points, with a search for the band edges over many further k-points): 2.6 min on 16 vCPUs (AMD EPYC).", "Together these used 1.9 vCPU-hours.", "Of these, the runs added for a study of the band edges with spin–orbit coupling (methods run: r²SCAN, r²SCAN+SOC) used 68 vCPU-minutes.", "A calculation may also rest on runs that weren't added for it."]}}